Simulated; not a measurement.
{"formula": "MgCoAl3", "space_group": "Pnma", "property": "Bader charges", "method": {"name": "r²SCAN, with Bader's analysis of the density", "program": "our DFT code", "known_error": "In our tests on over 100 crystals, our DFT code's and VASP's mean charges of an element differed by 0.01 e in the median, and by about 0.3 e at most, in perchlorates, where our DFT code's match a calculation with all the electrons."}, "notes": ["Sites are numbered by element in the order of the structure's list, and are given only where an element's atoms differ by 0.05 e or more.", "A Bader charge is not an oxidation state: in a salt it's usually smaller, and in an alloy it also counts how the atoms share the space.", "Our own script averages the atoms' charges, and gives any maximum of the density on a bond between two like atoms of a non-metal or metalloid to those atoms.", "Electrons between the atoms, as in an electride, count as an atom's unless the density has a maximum there.", "The remaining notes are on the crystal's structure and ground state.", "r²SCAN puts the magnetic metals Cr, Fe and Co too low in energy beside many of their compounds, so one that has been made can seem unstable, most of all where that element is among its competing phases."], "values": {"mean_charges_e": {"Mg": 1.52, "Co": -4.29, "Al": 0.92}, "charges_of_unlike_sites_e": {"Al1": 1.26, "Al2": 0.61, "Al3": 0.9}, "mean_basin_volumes_Å3": {"Mg": 7.3, "Co": 32.3, "Al": 13.6}}, "structure": {"cell": {"a": 8.122, "b": 3.796, "c": 10.429}, "sites": [["Mg", "4c", 0.1731, 0.25, 0.0111], ["Co", "4c", 0.1445, 0.25, 0.6372], ["Al", "4c", 0.041, 0.25, 0.418], ["Al", "4c", 0.3255, 0.25, 0.2761], ["Al", "4c", 0.418, 0.25, 0.7206]], "relaxed_in": "r²SCAN", "starting_structure": "a calculated one from the Alexandria database"}, "ground_state": {"method": "r²SCAN", "program": "our DFT code", "energy_above_hull_meV_per_atom": 114, "magnetic_order": "none"}, "run_times": {"this_property": ["Our DFT code, r²SCAN single point with Bader charges (20 atoms, 264 k-points): 16 s on 16 vCPUs (AMD EPYC)."]}}